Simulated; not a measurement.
{"formula": "NbMoS4", "space_group": "P-6m2", "property": "Bader charges", "method": {"name": "r²SCAN+rVV10, with Bader's analysis of the density", "program": "our DFT code", "known_error": "In our tests on over 100 crystals, our DFT code's and VASP's mean charges of an element differed by 0.01 e in the median, and by about 0.3 e at most, in perchlorates, where our DFT code's match a calculation with all the electrons."}, "notes": ["Sites are numbered by element in the order of the structure's list, and are given only where an element's atoms differ by 0.05 e or more.", "A Bader charge is not an oxidation state: in a salt it's usually smaller, and in an alloy it also counts how the atoms share the space.", "Our own script averages the atoms' charges, and gives any maximum of the density on a bond between two like atoms of a non-metal or metalloid to those atoms.", "Electrons between the atoms, as in an electride, count as an atom's unless the density has a maximum there.", "The remaining notes are on the crystal's structure and ground state.", "r²SCAN+rVV10 can give a metal moments that are too large, or that the real one lacks, and can choose the wrong order."], "caution": "The crystal's structure or ground state is in some doubt; see the notes after the results.", "structure": {"cell": {"a": 3.26, "c": 12.185}, "sites": [["Nb", "1a", 0, 0, 0], ["Mo", "1b", 0, 0, 0.5], ["S", "2h", "1/3", "2/3", 0.13], ["S", "2i", "2/3", "1/3", 0.3748]], "relaxed_in": "r²SCAN+rVV10", "starting_structure": "a calculated one from the Open Quantum Materials Database"}, "values": {"mean_charges_e": {"Nb": 1.69, "Mo": 1.34, "S": -0.76}, "charges_of_unlike_sites_e": {"S1": -0.86, "S2": -0.66}, "mean_basin_volumes_Å3": {"Nb": 12.3, "Mo": 12.8, "S": 21.8}}, "ground_state": {"method": "r²SCAN+rVV10", "program": "our DFT code", "energy_above_hull_meV_per_atom": 20, "magnetic_order": "antiferromagnetic"}, "notes_on_the_results": {"notes": ["The remaining notes are on the crystal's structure and ground state.", "Another structure of this formula, one from the Materials Project in space group Pm, lies 7 meV per atom below the crystal.", "In its magnetic order, a distortion shifts atoms by up to 0.01 Å, which is averaged out in the structure that is given.", "The ground state's bands, in r²SCAN+rVV10, touch or overlap only slightly, and that functional can close a real gap."]}, "run_times": {"this_property": ["Our DFT code, r²SCAN+rVV10 single point with Bader charges (24 atoms, 256 k-points, spin-polarised): 4.4 min on 16 vCPUs (Intel Xeon)."]}}